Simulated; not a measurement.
{"formula": "Pd2GaTe3", "space_group": "P-3m1", "property": "Bader charges", "method": {"name": "r²SCAN+rVV10, with Bader's analysis of the density", "program": "our DFT code", "known_error": "In our tests on over 100 crystals, our DFT code's and VASP's mean charges of an element differed by 0.01 e in the median, and by about 0.3 e at most, in perchlorates, where our DFT code's match a calculation with all the electrons."}, "notes": ["Sites are numbered by element in the order of the structure's list, and are given only where an element's atoms differ by 0.05 e or more.", "A Bader charge is not an oxidation state: in a salt it's usually smaller, and in an alloy it also counts how the atoms share the space.", "Our own script averages the atoms' charges, and gives any maximum of the density on a bond between two like atoms of a non-metal or metalloid to those atoms.", "Electrons between the atoms, as in an electride, count as an atom's unless the density has a maximum there.", "The values leave out spin–orbit coupling."], "structure": {"cell": {"a": 7.942, "c": 5.177}, "sites": [["Pd", "1a", 0, 0, 0], ["Pd", "3e", 0.5, 0, 0], ["Ga", "2d", "1/3", "2/3", 0.2692], ["Te", "6i", 0.1713, 0.8287, 0.7364]], "relaxed_in": "r²SCAN+rVV10", "starting_structure": "a calculated one from the Alexandria database"}, "values": {"mean_charges_e": {"Pd": -0.29, "Ga": 0.48, "Te": 0.03}, "charges_of_unlike_sites_e": {"Pd1": -0.13, "Pd2": -0.34}, "mean_basin_volumes_Å3": {"Pd": 19.1, "Ga": 19.3, "Te": 28.0}}, "ground_state": {"method": "r²SCAN+rVV10", "program": "our DFT code", "energy_above_hull_meV_per_atom": 92, "magnetic_order": "none"}, "run_times": {"this_property": ["Our DFT code, r²SCAN+rVV10 single point with Bader charges (12 atoms, 480 k-points): 9 s on 16 vCPUs (AMD EPYC)."]}}